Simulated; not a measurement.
{"formula": "AgNi(SO4)2", "space_group": "C2/m", "property": "refractive index and optical absorption", "method": {"name": "r²SCAN+U by independent particles, moved to HSE06's gap, without excitons, local fields, phonons or spin–orbit coupling", "program": "dft", "known_error": "We have no test on magnets, and in our tests on 54 other crystals with direct gaps over 1.2 eV, it missed the refractive index measured below the gap by 3% on average."}, "notes": ["HSE06 can hold up moments and open a false gap in a compound that is really a metal, as many with one d electron or a mixed valence are.", "The onsets share the error of HSE06's gap. In our tests on 44 magnetic insulators of 3d metals, HSE06 missed the measured gap, mostly an edge of absorption, by 0.7 eV on average, and was usually too wide.", "The remaining notes are on the crystal's structure and ground state.", "r²SCAN+U can choose the wrong magnetic order, or give one to a crystal that really has none."], "caution": "Some of these results are doubtful; see the notes after them.", "values": {"refractive_index_at_long_wavelengths": 2.11, "electronic_permittivity": 4.45, "refractive_index_at_589_nm": 2.05, "refractive_index_at_589_nm_by_polarisation": {"along b": 1.47, "at 16° from a": 2.04, "at 20° from c": 2.67}, "birefringence_at_long_wavelengths": 0.386, "birefringence_at_589_nm": 1.203, "abbe_number": null, "onset_of_direct_absorption_at_1_per_μm_eV": 1.5, "onset_above_band_gap_eV": 0.19, "onset_of_direct_absorption_at_10_per_μm_eV": 1.82, "direct_absorption_at_589_nm_per_μm": 19, "efficiency_of_an_ideal_solar_cell_0.5_μm_thick_by_direct_absorption_percent": 26.8}, "structure": {"cell": {"a": 8.042, "b": 5.249, "c": 6.852, "beta": 93.12}, "sites": [["Ag", "2a", 0, 0, 0], ["Ni", "2c", 0, 0, 0.5], ["S", "4i", 0.3484, 0, 0.272], ["O", "4i", 0.2405, 0, 0.4352], ["O", "4i", 0.2583, 0, 0.0776], ["O", "8j", 0.0428, 0.2691, 0.7188]], "relaxed_in": "r²SCAN+U (U = 2.4 eV on Ni)", "starting_structure": "a calculated one, made by putting other elements into a structure from the Materials Project or the Crystallography Open Database and relaxing it with the learned potential PET-OMat"}, "ground_state": {"method": "r²SCAN+U", "program": "dft", "energy_above_hull_meV_per_atom": 7, "magnetic_order": "antiferromagnetic"}, "notes_on_the_results": {"notes": ["Every transition is moved up by 1.13 eV, which makes the least direct gap 1.50 eV, as in HSE06. The band gap in HSE06 is 1.31 eV, and without phonons nothing is absorbed between the two.", "The transition across r²SCAN+U's least direct gap is weak: its Kane energy 2|p|²/m is 0.06 eV, as a mean over polarisations. No transition at that point up to 3.0 eV higher has a mean Kane energy of 1 eV.", "Some polarisation reaches 1 per μm at 1.50 eV, and at 1.71 eV all of them do, a spread of 0.21 eV. The first polarisation lies along b and the last at 6° from c, 90° apart.", "Up to 8 eV, the mean ε₂, smoothed, has peaks of 4.0 at 2.0 eV, 4.8 at 2.6 eV and 0.90 at 5.6 eV.", "Light of 589 nm lies above the direct gap, so the index there is the real part of a complex one, which we haven't tested and which can change fast with the wavelength. The mean index doesn't rise from 656 nm to 486, where it is 2.61 and 2.19, so it has no Abbe number.", "Sunlight (AM1.5G) offers 35.7 mA/cm² above the band gap of 1.31 eV, of which a film 500 nm thick on a mirror, with no reflection at its front, absorbs 29.0 by direct transitions. With only the radiative loss of a perfect absorber with that gap, a film's efficiency would be 26.8%. That is as uncertain as the absorption near the edge.", "The shift exceeds the gap that it corrects, so the strength of the absorption near the edge is uncertain. Where that absorption is strong, the index is uncertain too, even at long wavelengths. In a magnet one shift for all transitions is crude, and those within an ion's own shell, which colour many such crystals, are missing.", "The remaining notes are on the crystal's structure and ground state.", "The crystal lies 7 meV per atom above another structure of this formula, one from our own calculations in space group P-1.", "The crystal has moments on Ag, which has no U, and in our tests on such compounds so narrow a gap in r²SCAN+U was typically a seventh of HSE06's."]}, "run_times": {"this_property": ["HSE06 single point with band energies (24 atoms, 24 k-points, bands at 7 k-points, spin-polarised): 43 s on 16 vCPUs (AMD EPYC).", "r²SCAN+U single point with independent-particle optics, 2 runs (24 atoms, 300 k-points, spin-polarised): 51 s (1 k-point for the optics, 38 empty bands) and 26 min (76 empty bands) on 16 vCPUs (AMD EPYC).", "Together these used 7.3 vCPU-hours."]}}